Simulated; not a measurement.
{"formula": "Pt2Ge3", "space_group": "Pnma", "property": "shifts of the vibrations at Γ with pressure", "method": {"name": "harmonic modes at Γ, from force constants by perturbation theory in r²SCAN, in cells with 2% less and more volume, with the shape and atoms relaxed", "program": "Our DFT code, with our own scripts for the modes and their slopes", "known_error": "In our only test on a metal, Sb, the slope was nearly twice the measured one, while in 14 insulators without moments, half of 62 measured slopes, all under 10 cm⁻¹ per GPa, were met within 0.4."}, "notes": ["A Grüneisen parameter is −d ln ν/d ln V, and a slope is that times the frequency over the bulk modulus, both at zero pressure and 0 K.", "Under 50 cm⁻¹ neither a Grüneisen parameter nor a slope counts as a value, since a small error in the forces can change them much.", "In our tests, two codes' Grüneisen parameters differed by up to 0.15 for lines above 170 cm⁻¹, and mostly by up to 0.4 for those from 90 to 150, and none under 90 was compared. For a line near 90 cm⁻¹ that pressure softens fast, they were −5.9 and −4.4.", "In our tests on 20 non-magnetic metals in r²SCAN, 1.5 times the k-points along each axis changed the highest line's Grüneisen parameter by 3% or less in 18, and by 10 and 14% in the other two.", "The k-points can move a metal's low modes far: in our tests a denser mesh raised one by half in one metal, and made a large imaginary one real in another.", "Wavevectors q are in the reciprocal axes of the conventional cell.", "The values leave out spin–orbit coupling."], "caution": "Some of these results are doubtful; see the notes after them.", "values": {"highest_mode_slope_cm-1_per_GPa": 3.6, "highest_mode_gruneisen_parameter": 1.83, "least_gruneisen_parameter_of_modes_from_50_cm-1": 1.1, "modes": [{"frequency_cm-1": 48, "symmetry": "Au", "allowed_in": "neither Raman nor infrared", "gruneisen_parameter": null, "slope_cm-1_per_GPa": null, "kinetic_energy_and_motion": "Pt 69%, Ge 31%"}, {"frequency_cm-1": 51, "symmetry": "B3u", "allowed_in": "infrared", "gruneisen_parameter": 1.3, "slope_cm-1_per_GPa": 0.5, "kinetic_energy_and_motion": "Pt 72%, Ge 28%"}, {"frequency_cm-1": 56, "symmetry": "B3g", "allowed_in": "Raman", "gruneisen_parameter": 1.7, "slope_cm-1_per_GPa": 0.8, "kinetic_energy_and_motion": "Pt 66%, Ge 34%"}, {"frequency_cm-1": 59, "symmetry": "Ag", "allowed_in": "Raman", "gruneisen_parameter": 1.4, "slope_cm-1_per_GPa": 0.7, "kinetic_energy_and_motion": "Pt 63%, Ge 37%"}, {"frequency_cm-1": 72, "symmetry": "B1u", "allowed_in": "infrared", "gruneisen_parameter": 1.7, "slope_cm-1_per_GPa": 0.9, "kinetic_energy_and_motion": "Pt 73%, Ge 27%"}, {"frequency_cm-1": 74, "symmetry": "B2u", "allowed_in": "infrared", "gruneisen_parameter": 1.9, "slope_cm-1_per_GPa": 1.1, "kinetic_energy_and_motion": "Pt 81%, Ge 19%"}, {"frequency_cm-1": 78, "symmetry": "B1g", "allowed_in": "Raman", "gruneisen_parameter": 1.6, "slope_cm-1_per_GPa": 0.9, "kinetic_energy_and_motion": "Pt 73%, Ge 27%"}, {"frequency_cm-1": 81, "symmetry": "B3g", "allowed_in": "Raman", "gruneisen_parameter": 1.7, "slope_cm-1_per_GPa": 1.1, "kinetic_energy_and_motion": "Pt 75%, Ge 25%"}, {"frequency_cm-1": 82, "symmetry": "Au", "allowed_in": "neither Raman nor infrared", "gruneisen_parameter": 1.4, "slope_cm-1_per_GPa": 0.9, "kinetic_energy_and_motion": "Pt 80%, Ge 20%"}, {"frequency_cm-1": 85, "symmetry": "B1g", "allowed_in": "Raman", "gruneisen_parameter": 1.2, "slope_cm-1_per_GPa": 0.8, "kinetic_energy_and_motion": "Pt 73%, Ge 27%"}, {"frequency_cm-1": 87, "symmetry": "B2g", "allowed_in": "Raman", "gruneisen_parameter": 1.8, "slope_cm-1_per_GPa": 1.2, "kinetic_energy_and_motion": "Pt 81%, Ge 19%"}, {"frequency_cm-1": 90, "symmetry": "B1u", "allowed_in": "infrared", "gruneisen_parameter": 1.7, "slope_cm-1_per_GPa": 1.1, "kinetic_energy_and_motion": "Pt 83%, Ge 17%"}, {"frequency_cm-1": 92, "symmetry": "Ag", "allowed_in": "Raman", "gruneisen_parameter": 1.2, "slope_cm-1_per_GPa": 0.9, "kinetic_energy_and_motion": "Pt 79%, Ge 21%"}, {"frequency_cm-1": 102, "symmetry": "B2g", "allowed_in": "Raman", "gruneisen_parameter": 1.3, "slope_cm-1_per_GPa": 1.0, "kinetic_energy_and_motion": "Pt 69%, Ge 31%"}, {"frequency_cm-1": 103, "symmetry": "B1u", "allowed_in": "infrared", "gruneisen_parameter": 1.2, "slope_cm-1_per_GPa": 1.0, "kinetic_energy_and_motion": "Pt 61%, Ge 39%"}, {"frequency_cm-1": 104, "symmetry": "B2g", "allowed_in": "Raman", "gruneisen_parameter": 1.2, "slope_cm-1_per_GPa": 1.0, "kinetic_energy_and_motion": "Pt 75%, Ge 25%"}, {"frequency_cm-1": 106, "symmetry": "B3u", "allowed_in": "infrared", "gruneisen_parameter": 1.2, "slope_cm-1_per_GPa": 1.0, "kinetic_energy_and_motion": "Pt 72%, Ge 28%"}, {"frequency_cm-1": 113, "symmetry": "Ag", "allowed_in": "Raman", "gruneisen_parameter": 1.5, "slope_cm-1_per_GPa": 1.3, "kinetic_energy_and_motion": "Pt 73%, Ge 27%"}, {"frequency_cm-1": 115, "symmetry": "B3u", "allowed_in": "infrared", "gruneisen_parameter": 1.9, "slope_cm-1_per_GPa": 1.7, "kinetic_energy_and_motion": "Pt 92%"}, {"frequency_cm-1": 121, "symmetry": "B2g", "allowed_in": "Raman", "gruneisen_parameter": 2.2, "slope_cm-1_per_GPa": 2.1, "kinetic_energy_and_motion": "Pt 82%, Ge 18%"}, {"frequency_cm-1": 124, "symmetry": "Ag", "allowed_in": "Raman", "gruneisen_parameter": 2.5, "slope_cm-1_per_GPa": 2.4, "kinetic_energy_and_motion": "Pt 85%, Ge 15%"}, {"frequency_cm-1": 135, "symmetry": "Au", "allowed_in": "neither Raman nor infrared", "gruneisen_parameter": 1.1, "slope_cm-1_per_GPa": 1.2, "kinetic_energy_and_motion": "Ge 83%, Pt 17%"}, {"frequency_cm-1": 136, "symmetry": "B2u", "allowed_in": "infrared", "gruneisen_parameter": 1.2, "slope_cm-1_per_GPa": 1.2, "kinetic_energy_and_motion": "Ge 84%, Pt 16%"}, {"frequency_cm-1": 137, "symmetry": "B1g", "allowed_in": "Raman", "gruneisen_parameter": 1.4, "slope_cm-1_per_GPa": 1.4, "kinetic_energy_and_motion": "Ge 79%, Pt 21%"}, {"frequency_cm-1": 137, "symmetry": "B3g", "allowed_in": "Raman", "gruneisen_parameter": 1.3, "slope_cm-1_per_GPa": 1.4, "kinetic_energy_and_motion": "Ge 84%, Pt 16%"}, {"frequency_cm-1": 145, "symmetry": "B3u", "allowed_in": "infrared", "gruneisen_parameter": 2.1, "slope_cm-1_per_GPa": 2.3, "kinetic_energy_and_motion": "Ge 76%, Pt 24%; stretches Pt–Ge"}, {"frequency_cm-1": 146, "symmetry": "B1u", "allowed_in": "infrared", "gruneisen_parameter": 2.1, "slope_cm-1_per_GPa": 2.4, "kinetic_energy_and_motion": "Ge 67%, Pt 33%; stretches Pt–Ge"}, {"frequency_cm-1": 146, "symmetry": "Ag", "allowed_in": "Raman", "gruneisen_parameter": 1.9, "slope_cm-1_per_GPa": 2.2, "kinetic_energy_and_motion": "Ge 60%, Pt 40%"}, {"frequency_cm-1": 148, "symmetry": "B2g", "allowed_in": "Raman", "gruneisen_parameter": 2.0, "slope_cm-1_per_GPa": 2.2, "kinetic_energy_and_motion": "Ge 72%, Pt 28%; stretches Pt–Ge"}, {"frequency_cm-1": 154, "symmetry": "B3u", "allowed_in": "infrared", "gruneisen_parameter": 1.8, "slope_cm-1_per_GPa": 2.1, "kinetic_energy_and_motion": "Ge 68%, Pt 32%"}, {"frequency_cm-1": 154, "symmetry": "B2u", "allowed_in": "infrared", "gruneisen_parameter": 1.5, "slope_cm-1_per_GPa": 1.8, "kinetic_energy_and_motion": "Ge 94%; stretches Pt–Ge"}, {"frequency_cm-1": 155, "symmetry": "Au", "allowed_in": "neither Raman nor infrared", "gruneisen_parameter": 1.4, "slope_cm-1_per_GPa": 1.7, "kinetic_energy_and_motion": "Ge 92%; stretches Pt–Ge"}, {"frequency_cm-1": 157, "symmetry": "B2g", "allowed_in": "Raman", "gruneisen_parameter": 1.8, "slope_cm-1_per_GPa": 2.2, "kinetic_energy_and_motion": "Ge 73%, Pt 27%"}, {"frequency_cm-1": 157, "symmetry": "Ag", "allowed_in": "Raman", "gruneisen_parameter": 1.9, "slope_cm-1_per_GPa": 2.3, "kinetic_energy_and_motion": "Ge 76%, Pt 24%"}, {"frequency_cm-1": 157, "symmetry": "B1u", "allowed_in": "infrared", "gruneisen_parameter": 1.9, "slope_cm-1_per_GPa": 2.3, "kinetic_energy_and_motion": "Ge 61%, Pt 39%"}, {"frequency_cm-1": 159, "symmetry": "B1g", "allowed_in": "Raman", "gruneisen_parameter": 1.3, "slope_cm-1_per_GPa": 1.6, "kinetic_energy_and_motion": "Ge 88%"}, {"frequency_cm-1": 160, "symmetry": "B3g", "allowed_in": "Raman", "gruneisen_parameter": 1.4, "slope_cm-1_per_GPa": 1.8, "kinetic_energy_and_motion": "Ge 80%, Pt 20%"}, {"frequency_cm-1": 169, "symmetry": "Au", "allowed_in": "neither Raman nor infrared", "gruneisen_parameter": 1.9, "slope_cm-1_per_GPa": 2.4, "kinetic_energy_and_motion": "Ge 74%, Pt 26%; stretches Pt–Ge"}, {"frequency_cm-1": 173, "symmetry": "B2u", "allowed_in": "infrared", "gruneisen_parameter": 1.67, "slope_cm-1_per_GPa": 2.2, "kinetic_energy_and_motion": "Ge 68%, Pt 32%; stretches Pt–Ge"}, {"frequency_cm-1": 174, "symmetry": "B1g", "allowed_in": "Raman", "gruneisen_parameter": 2.1, "slope_cm-1_per_GPa": 2.8, "kinetic_energy_and_motion": "Ge 80%, Pt 20%; stretches Pt–Ge"}, {"frequency_cm-1": 176, "symmetry": "B3g", "allowed_in": "Raman", "gruneisen_parameter": 1.94, "slope_cm-1_per_GPa": 2.6, "kinetic_energy_and_motion": "Ge 77%, Pt 23%; stretches Pt–Ge"}, {"frequency_cm-1": 187, "symmetry": "B1u", "allowed_in": "infrared", "gruneisen_parameter": 2.04, "slope_cm-1_per_GPa": 2.9, "kinetic_energy_and_motion": "Ge 91%; stretches Pt–Ge"}, {"frequency_cm-1": 190, "symmetry": "Ag", "allowed_in": "Raman", "gruneisen_parameter": 2.2, "slope_cm-1_per_GPa": 3.2, "kinetic_energy_and_motion": "Ge 92%; stretches Pt–Ge"}, {"frequency_cm-1": 192, "symmetry": "B3u", "allowed_in": "infrared", "gruneisen_parameter": 2.27, "slope_cm-1_per_GPa": 3.4, "kinetic_energy_and_motion": "Ge 80%, Pt 20%; stretches Pt–Ge"}, {"frequency_cm-1": 193, "symmetry": "B2g", "allowed_in": "Raman", "gruneisen_parameter": 2.16, "slope_cm-1_per_GPa": 3.2, "kinetic_energy_and_motion": "Ge 86%; stretches Pt–Ge"}, {"frequency_cm-1": 216, "symmetry": "Ag", "allowed_in": "Raman", "gruneisen_parameter": 2.29, "slope_cm-1_per_GPa": 3.8, "kinetic_energy_and_motion": "Ge 81%, Pt 19%; stretches Pt–Ge"}, {"frequency_cm-1": 217, "symmetry": "B1u", "allowed_in": "infrared", "gruneisen_parameter": 2.15, "slope_cm-1_per_GPa": 3.6, "kinetic_energy_and_motion": "Ge 79%, Pt 21%; stretches Pt–Ge"}, {"frequency_cm-1": 224, "symmetry": "B2g", "allowed_in": "Raman", "gruneisen_parameter": 2.2, "slope_cm-1_per_GPa": 3.8, "kinetic_energy_and_motion": "Ge 81%, Pt 19%; stretches Pt–Ge"}, {"frequency_cm-1": 226, "symmetry": "B3u", "allowed_in": "infrared", "gruneisen_parameter": 1.96, "slope_cm-1_per_GPa": 3.4, "kinetic_energy_and_motion": "Ge 86%; stretches Pt–Ge"}, {"frequency_cm-1": 230, "symmetry": "B1u", "allowed_in": "infrared", "gruneisen_parameter": 1.88, "slope_cm-1_per_GPa": 3.3, "kinetic_energy_and_motion": "Ge 86%; stretches Pt–Ge"}, {"frequency_cm-1": 242, "symmetry": "Ag", "allowed_in": "Raman", "gruneisen_parameter": 1.98, "slope_cm-1_per_GPa": 3.7, "kinetic_energy_and_motion": "Ge 95%; stretches Pt–Ge and Ge–Ge"}, {"frequency_cm-1": 242, "symmetry": "Ag", "allowed_in": "Raman", "gruneisen_parameter": 2.24, "slope_cm-1_per_GPa": 4.2, "kinetic_energy_and_motion": "Ge 97%; stretches Pt–Ge and Ge–Ge"}, {"frequency_cm-1": 245, "symmetry": "B2g", "allowed_in": "Raman", "gruneisen_parameter": 2.21, "slope_cm-1_per_GPa": 4.2, "kinetic_energy_and_motion": "Ge 99%; stretches Pt–Ge and Ge–Ge"}, {"frequency_cm-1": 247, "symmetry": "B1u", "allowed_in": "infrared", "gruneisen_parameter": 2.08, "slope_cm-1_per_GPa": 4.0, "kinetic_energy_and_motion": "Ge 97%"}, {"frequency_cm-1": 247, "symmetry": "B3u", "allowed_in": "infrared", "gruneisen_parameter": 1.9, "slope_cm-1_per_GPa": 3.6, "kinetic_energy_and_motion": "Ge 92%; stretches Pt–Ge"}, {"frequency_cm-1": 249, "symmetry": "B3u", "allowed_in": "infrared", "gruneisen_parameter": 2.02, "slope_cm-1_per_GPa": 3.9, "kinetic_energy_and_motion": "Ge 98%"}, {"frequency_cm-1": 256, "symmetry": "B2g", "allowed_in": "Raman", "gruneisen_parameter": 1.83, "slope_cm-1_per_GPa": 3.6, "kinetic_energy_and_motion": "Ge 97%; stretches Pt–Ge and Ge–Ge"}], "bulk_modulus_GPa": 130, "percent_change_of_axes_for_1_percent_of_volume": {"a": 0.21, "b": 0.61, "c": 0.18}}, "structure": {"cell": {"a": 16.414, "b": 3.452, "c": 6.212}, "sites": [["Pt", "4c", 0.0067, 0.25, 0.1964], ["Pt", "4c", 0.3295, 0.25, 0.2077], ["Ge", "4c", 0.0707, 0.25, 0.5621], ["Ge", "4c", 0.2682, 0.25, 0.8401], ["Ge", "4c", 0.3883, 0.25, 0.5885]], "relaxed_in": "r²SCAN", "starting_structure": "a calculated one from the Materials Project"}, "ground_state": {"method": "r²SCAN", "program": "our DFT code", "energy_above_hull_meV_per_atom": 0, "magnetic_order": "none"}, "notes_on_the_results": {"notes": ["If it's really a metal, free electrons largely hide the infrared lines.", "Its harmonic spectrum, by frozen waves, has a mode of 36i cm⁻¹ at q = (0, 1/2, 1/2), so the crystal may distort at 0 K, and all of this is for the undistorted structure.", "The remaining notes are on the crystal's structure and ground state.", "An estimate puts this formula's other structure higher. It rests on a stored DFT result in ABINIT's r²SCAN, shifted by a fit to the scale of our DFT code's r²SCAN. Only the shift depends on a structure that a learned potential relaxed."]}, "run_times": {"this_property": ["Our DFT code, r²SCAN relaxation in a fixed cell, 6 runs (20 atoms, 294 k-points): from 21 s (2 steps) to 69 s (6 steps) on 16 vCPUs (AMD EPYC), summing to 4.3 min.", "Our DFT code, r²SCAN DFPT Γ-point phonons with their ground state, 3 runs (20 atoms, 294 k-points): 63 min to 2.0 h each on 16 vCPUs (AMD EPYC), summing to 4.8 h.", "Together these used 78 vCPU-hours."]}}